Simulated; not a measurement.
{"formula": "Ce2MgNi2", "space_group": "P4/mbm", "property": "Bader charges", "method": {"name": "r²SCAN, with Bader's analysis of the density", "program": "our DFT code", "known_error": "In our tests on over 100 crystals, our DFT code's and VASP's mean charges of an element differed by 0.01 e in the median, and by about 0.3 e at most, in perchlorates, where our DFT code's match a calculation with all the electrons."}, "notes": ["A Bader charge is not an oxidation state: in a salt it's usually smaller, and in an alloy it also counts how the atoms share the space.", "Our own script averages the atoms' charges, and gives any maximum of the density on a bond between two like atoms of a non-metal or metalloid to those atoms.", "Electrons between the atoms, as in an electride, count as an atom's unless the density has a maximum there.", "The remaining notes are on the crystal's structure and ground state.", "r²SCAN leaves the 4f electron of trivalent Ce at the Fermi level, which can make an insulator a metal. A partly filled 4f shell has several states in r²SCAN, and a calculation can end in one that is up to 0.1 eV per atom above the lowest.", "r²SCAN can give a metal moments that are too large, or that the real one lacks, and can choose the wrong order."], "caution": "The crystal's structure or ground state is in some doubt; see the notes after the results.", "structure": {"cell": {"a": 7.573, "c": 3.549}, "sites": [["Ce", "4g", 0.1695, 0.6695, 0], ["Mg", "2b", 0, 0, 0.5], ["Ni", "4h", 0.3727, 0.8727, 0.5]], "relaxed_in": "r²SCAN", "starting_structure": "a calculated one from the Materials Project"}, "values": {"mean_charges_e": {"Ce": 1.05, "Mg": 0.9, "Ni": -1.5}, "mean_basin_volumes_Å3": {"Ce": 22.0, "Mg": 12.4, "Ni": 22.6}}, "ground_state": {"method": "r²SCAN", "program": "our DFT code", "energy_above_hull_meV_per_atom": 64, "magnetic_order": "ferromagnetic", "kind_of_order_is_decided_in_this_method": false}, "notes_on_the_results": {"notes": ["The remaining notes are on the crystal's structure and ground state.", "One structure of this formula that might lie lower, Ce₂MgNi₂ (from the Materials Project, space group P2_1/c, with 40 atoms in its primitive cell), went uncalculated, so the energy above the hull may be too low.", "The magnetic order is undecided, since the lowest states are too close to rank with confidence."]}, "run_times": {"this_property": ["Our DFT code, r²SCAN single point with Bader charges (10 atoms, 448 k-points, spin-polarised): 79 s on 16 vCPUs (AMD EPYC)."]}}